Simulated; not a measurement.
{"formula": "SrCuZnF6", "space_group": "C2", "property": "magnetic ground state among collinear orders", "method": {"name": "r²SCAN", "program": "dft", "known_error": "On insulators without a U in our tests, it told rightly whether a magnet has a net moment or is an antiferromagnet in 124 of 135, missed measured ordered moments by 0.4 μB on average, and gave an order to 9 of 22 that really have none. Its competing phases and elements may have used one too. Put on one zero, their energies agreed within 0.13 meV per atom in nine of ten, but about one magnetic run in fifty ended in another state."}, "notes": ["The moments are spins alone, and a site's is that within a sphere whose radius is about 0.4 of its atom's shortest bond.", "A label such as F2 counts that element's sites, in the structure's order."], "caution": "Some of these results are doubtful; see the notes after them.", "values": {"magnetic_order": "ferromagnetic", "kind_of_order_is_decided_in_this_method": false, "net_moment_μB_per_formula_unit": 1.0, "magnetisation_T": 0.095, "site_moments_μB": {"Cu": 0.77, "F2": 0.05, "F4": 0.06, "F5": 0.06, "F6": 0.04}, "list_of_orders_from_another_structure_or_filling": [{"order": "spins opposed in half of the Cu–Cu pairs at 5.22 Å and 2/3 at 5.29 Å", "energy_meV_per_magnetic_atom": -128}, {"order": "spins opposed in none of the Cu–Cu pairs at 5.22 Å and 2/3 at 5.29 Å", "energy_meV_per_magnetic_atom": -128}, {"order": "spins opposed in all of the Cu–Cu pairs at 5.22 Å and 2/3 at 5.29 Å", "energy_meV_per_magnetic_atom": -94}, {"order": "parallel spins", "energy_meV_per_magnetic_atom": 0}]}, "structure": {"cell": {"a": 11.26, "b": 8.674, "c": 5.538, "beta": 114.4}, "sites": [["Sr", "2a", 0, 0, 0], ["Sr", "2b", 0, 0.3994, 0.5], ["Cu", "4c", 0.2395, 0.6207, 0.1924], ["Zn", "4c", 0.2361, 0.7789, 0.6859], ["F", "4c", 0.1216, 0.1708, 0.3731], ["F", "4c", 0.1407, 0.946, 0.7758], ["F", "4c", 0.1419, 0.6079, 0.7591], ["F", "4c", 0.1428, 0.4715, 0.2769], ["F", "4c", 0.1479, 0.2478, 0.9003], ["F", "4c", 0.1503, 0.7943, 0.2823]], "relaxed_in": "r²SCAN", "starting_structure": "a calculated one from the Alexandria database"}, "ground_state": {"method": "r²SCAN", "program": "dft", "energy_above_hull_meV_per_atom": 33}, "notes_on_the_results": {"notes": ["By their coarse meshes of k-points, the list's energies can be several meV off.", "The crystal's relaxation began in space group P312 with 9 atoms in the primitive cell, and didn't keep that symmetry.", "The magnetic order is undecided, since the lowest states are too close to rank with confidence. One of them has opposed spins and no net moment, and the values are for another.", "This is the lowest state found from ten collinear starts. The list's distances and energies, per Cu, are from rougher runs with fewer k-points, on the structure to which parallel spins first relaxed. With the two compared states relaxed and with the full k-points, the best other state lies 0.1 meV per Cu higher. The list leaves out further states, from +2.8 up. In the list, the state at 0 is a metal.", "Parallel spins gain 381 meV per Cu on leaving the crystal's symmetry, under which the electrons share a degenerate level's orbitals equally. That comes from filling some of those orbitals rather than others, together with the distortion, and mostly from the filling if the atoms hardly move.", "The list is from before parallel spins gained 381 meV per Cu, so its differences hold much of that gain, and aren't couplings of the spins.", "Without a U, the gap in r²SCAN of a compound with moments on an open d shell can be several times too narrow."]}}